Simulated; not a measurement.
{"formula": "SrSnO3", "space_group": "Cmcm", "property": "point defect", "of": {"defect": "interstitial H"}, "method": {"name": "r²SCAN supercell at one k-point, searched from several starting structures in PBEsol, corrected for its size, and set against HSE06's band edges", "program": "VASP 6.6.1, with our DFT code for the band edges and the permittivity, and pydefect 0.10.1 for the correction", "known_error": "Hydrogen's levels were 0.07 eV from measured ones on average in eight semiconductors, though in wide gaps it came out deep where a shallow state is also seen; formation energies were 0.5 eV off for Schottky and Frenkel pairs, nearly all in halides, and a like calculation of neutral oxygen vacancies was 0.8 eV off."}, "notes": ["Charges from +1 to −1 were calculated, in a supercell of 50 atoms whose images lie 9.5 Å apart. There, at one mean-value k-point, away from Γ, VASP relaxed twelve defect structures with PBEsol, and then, with r²SCAN, the best at each charge that the defect held. A relaxation stops, often at its first step in the second functional, once it is predicted to gain under 4 meV more in the first or 8 meV in the second, and that gain is counted. One that runs out of steps may have up to 50 meV left. The size correction (after Kumagai and Oba) uses a static permittivity of 11.0 to 13.3 by axis.", "Only its likeliest places were calculated, so a lower one may have been missed. Only the nearest neighbours are listed, so longer bonds may be left out. HSE06 often makes so wide a gap too narrow, by a few tenths of an eV or, in the widest, by over 2 eV, so levels may lie further from one edge or both than is given, and one just inside the true gap may be missed. The edges' error also passes into the formation energies of charged states, and of those with a shallow or localised carrier.", "The remaining notes are on the crystal's structure and ground state.", "The gap in r²SCAN is typically 20 to 30% too narrow, by our tests."], "caution": "Some of these results are doubtful; see the notes after them.", "values": {"host_band_gap_eV": 4.13, "stable_charges": [1, 0], "transition_levels": [{"charges": "+1/0", "above_valence_band_eV": 4.09, "below_conduction_band_eV": 0.03, "kind": "shallow donor"}], "formation_energy_with_fermi_level_at_valence_band_top_eV": {"+1": -2.25, "0": 1.85}, "formation_energy_with_fermi_level_in_mid_gap_eV": -0.18, "growth_for_these_energies": {"favours_the_defect": "most", "chemical_potentials_from_elements_at_0_K_eV": {"H": -0.71}, "in_equilibrium_with": ["H₂ gas at 1000 K and 1 bar"]}}, "structure": {"cell": {"a": 3.187, "b": 10.78, "c": 7.706}, "sites": [["Sr", "4c", 0, 0.2562, 0.25], ["Sn", "4a", 0, 0, 0], ["O", "4c", 0, 0.9337, 0.25], ["O", "8f", 0, 0.3748, 0.5489]], "relaxed_in": "r²SCAN", "starting_structure": "a calculated one from the Alexandria database"}, "ground_state": {"method": "r²SCAN", "program": "our DFT code", "energy_above_hull_meV_per_atom": 68, "magnetic_order": "none"}, "notes_on_the_results": {"notes": ["Aligned by the mean electrostatic potential, HSE06's valence-band top lies 0.84 eV below r²SCAN's, and its conduction-band bottom 0.14 eV above r²SCAN's, whose gap is 3.15 eV with the supercell's settings. These values leave out spin–orbit coupling, which hardly changes the ground state's gap. Unless it is said below, a deep level stays put while those edges move, so its depth changes by that edge's shift.", "The level (+1/0) is shallow: no deeper state of its electron was found by a search that began in PBEsol, and a hydrogen-like model with a calculated band mass of 0.34 free-electron masses binds it by roughly 0.034 eV.", "At a charge of +1, it has 1 O at 1.03 Å.", "With the Fermi level at the valence-band top, the formation energy is 7.07 eV at a charge of −1. By these runs that charge is never stable, and in a larger cell the defect may not keep it.", "H₂ is taken as no richer than at 1000 K and 1 bar, and all else is at 0 K. Steam and hydrogen's other gaseous compounds are counted only as solids at 0 K, so in a crystal that hydrogen reduces easily the true formation energy is higher. With the Fermi level less than 2.25 eV above the valence-band top its energy is below zero, so it would form until it had pushed the Fermi level back.", "The remaining notes are on the crystal's structure and ground state.", "The crystal lies 68 meV per atom above another structure of this formula, a measured one (COD 9014162) in space group Pnma."]}, "run_times": {"this_property": ["Our DFT code, r²SCAN single point (10 atoms, 80 k-points): 4 s on 4 vCPUs (AMD EPYC).", "Our DFT code, HSE06 single point with band energies (10 atoms, 48 k-points, bands at 1 k-point): 31 s on 16 vCPUs (Intel Xeon).", "Our DFT code, r²SCAN single point with band energies (10 atoms, 144 k-points, bands at 4 k-points): 9 s on 4 vCPUs (Intel Xeon).", "Our DFT code, r²SCAN DFPT Γ-point phonons, permittivity and Born charges with their ground state (10 atoms, 80 k-points, further k-points of its own for the field's response): 31 s on 16 vCPUs (Intel Xeon).", "pydefect, finite-size charge corrections, 18 runs: 1 to 2 s each on 4 vCPUs (AMD EPYC), summing to 34 s.", "Its runs, timed or not, include those on the perfect crystal, and any on an element, but not those behind its hull of competing phases."]}}